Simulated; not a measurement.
{"formula": "K3RhF6", "space_group": "C2/m", "property": "relaxed structure and formation energy", "method": {"name": "r²SCAN", "program": "dft", "known_error": "On oxides and halides in our tests, it missed measured formation enthalpies by 0.07 eV per atom and volumes by 1% on average. Its competing phases and elements may have used any of our builds. Put on one zero, their energies agreed within 0.13 meV per atom in nine of ten, but about one magnetic run in fifty ended in another state."}, "notes": ["A learned potential took the relaxation's first steps, and DFT finished it. No distortion of lower symmetry was looked for, except any that an order of spins or orbitals brings, so the crystal may be unstable against one.", "The hull is built from a list of measured and predicted phases of these elements, in the same method. Most of those were relaxed by a learned potential and then loosely by DFT, which in a few left the potential's cell as it was.", "In our tests the cohesive energies of 22 transition metals missed by 0.4 eV per atom on average, and a compound carries its elements' errors in proportion.", "A label such as K1 counts that element's sites, in the structure's order.", "The formation energy is relative to bcc K, fcc Rh and F₂ molecules.", "In our tests on compounds of Rh, Ir, Pd, Pt or Au with oxygen or a halogen, the gap in r²SCAN was typically 30 to 50% narrower than HSE06's, which may itself be too wide."], "caution": "Some of these results are doubtful; see the notes after them.", "structure": {"cell": {"a": 10.421, "b": 6.055, "c": 6.324, "beta": 123.15}, "sites": [["K", "2a", 0, 0, 0], ["K", "4i", 0.2396, 0, 0.7274], ["Rh", "2d", 0, 0.5, 0.5], ["F", "4i", 0.289, 0, 0.19], ["F", "8j", 0.0591, 0.2702, 0.3449]], "relaxed_in": "r²SCAN", "before_relaxation": {"source": "a calculated one from the Open Quantum Materials Database", "space_group": "C2/m", "cell": {"a": 10.222, "b": 5.929, "c": 6.249, "beta": 123.65}, "sites": [["K", "2a", 0, 0, 0], ["K", "4i", 0.2421, 0, 0.733], ["Rh", "2d", 0, 0.5, 0.5], ["F", "4i", 0.2844, 0, 0.1787], ["F", "8j", 0.0612, 0.2665, 0.342]]}}, "values": {"formation_energy_eV_per_atom": -2.621, "energy_above_hull_meV_per_atom": 18, "cohesive_energy_eV_per_atom": 3.95, "band_gap_eV": 2.82, "gap_is_direct": true, "least_direct_gap_eV": 2.82, "density_g_per_cm3": 3.32, "volume_Å3_per_atom": 16.7, "magnetic_order": "none", "dimensions_of_bonding": 3, "is_polar": false, "nearest_neighbours_Å": {"Rh–F": 1.98, "K–F": 2.52}, "neighbours": {"K1": "6 F (4 at 2.52 and 2 at 2.56 Å) [KF₆ octahedron, angles 81 to 99°]", "K2": "9 F (5 at 2.66 to 2.76 and 4 at 3.11 to 3.32 Å) [3 more F at 3.71 to 3.75 Å]", "Rh": "6 F (4 at 1.98 and 2 at 1.99 Å) [RhF₆ octahedron]", "F1": "1 Rh at 1.99 Å and 4 K (1 at 2.56, 1 at 2.68 and 2 at 3.11 Å)", "F2": "1 Rh at 1.98 Å and 4 K (3 at 2.52 to 2.76 and 1 at 3.32 Å)"}, "shortest_distances_of_other_pairs_Å": {"K–Rh": 3.68, "K–K": 3.73}, "lowest_mixture_of_other_formulas": [{"formula": "K2RhF5", "space_group": "Pnma", "share_of_atoms": 0.8, "formation_energy_eV_per_atom": -2.498, "structure_is_by_analogy": true}, {"formula": "KF", "space_group": "Fm-3m", "share_of_atoms": 0.2, "formation_energy_eV_per_atom": -2.929, "structure_is_from": "the Materials Project"}], "energy_above_that_mixture_meV_per_atom": -36}, "notes_on_the_results": {"notes": ["The crystal lies 18 meV per atom above another structure of this formula, one built by analogy with a form of K₃RhCl₆, in space group P2_1/c. That structure has a formation energy of −2.639 eV per atom and 15.9 Å³ per atom, and is listed with 40 atoms in its primitive cell. On its own mesh of k-points, that structure's gap is 2.6 eV in r²SCAN.", "No moments survive from a start with parallel spins.", "The band gap is direct, at the zone-boundary point k = (1, 0, 0). Here k is in the reciprocal axes of the conventional cell."]}, "run_times": {"relaxation_and_ground_state": ["The learned potential PET-MAD, first guess at the structure, which DFT may not use (10 atoms): 18 s on 4 vCPUs (Intel Xeon).", "r²SCAN single point, 2 runs (10 atoms): 18 s (6×6×6 k-mesh) and 21 s (60 k-points, spin-polarised) on 4 vCPUs (Intel Xeon).", "r²SCAN relaxation (10 atoms, 60 k-points, 5 steps): 16 s on 4 vCPUs (Intel Xeon).", "r²SCAN single point with band energies, 2 runs (10 atoms, 60 k-points): 16 s (bands at 63 k-points) and 20 s (bands at 116 k-points) on 4 vCPUs (Intel Xeon).", "Together these used 7.3 vCPU-minutes."]}}